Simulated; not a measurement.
{"formula": "Hf4Ni15Sn", "space_group": "P4/mmm", "property": "electric field gradients and quadrupole couplings", "method": {"name": "r²SCAN", "program": "dft", "known_error": "In our tests on 74 crystals, 83 quadrupole couplings of various elements lay typically 10% from the measured ones, and within 25% four times in five, though small ones can be far off."}, "notes": ["Spin–orbit coupling is left out, which can move the gradients at and beside Hf and Sn. In our tests it moved some heavy elements' by next to nothing, and Bi's in Bi₂Se₃ by over half."], "caution": "Some of these results are doubtful; see the notes after them.", "structure": {"cell": {"a": 3.692, "c": 18.447}, "sites": [["Hf", "2g", 0, 0, 0.1991], ["Hf", "2g", 0, 0, 0.3995], ["Ni", "1c", 0.5, 0.5, 0], ["Ni", "2e", 0, 0.5, 0.5], ["Ni", "2h", 0.5, 0.5, 0.1997], ["Ni", "2h", 0.5, 0.5, 0.4001], ["Ni", "4i", 0, 0.5, 0.1004], ["Ni", "4i", 0, 0.5, 0.3001], ["Sn", "1a", 0, 0, 0]], "relaxed_in": "r²SCAN", "starting_structure": "a calculated one from the Alexandria database"}, "values": {"sites": null}, "ground_state": {"method": "r²SCAN", "program": "dft", "energy_above_hull_meV_per_atom": 15, "magnetic_order": "none"}, "notes_on_the_results": {"notes": ["The gradients are for atoms at rest. Vzz is the tensor's principal value of largest size, in 10²¹ V/m², and η its asymmetry. C_Q is the size of eQVzz/h, for ¹⁷⁷Hf, which has spin 7/2 and Q = +3370 mb (Stone, IAEA, INDC(NDS)-0833, 2021). A site's number counts its element's sites in the structure's order. None is given as a value, since a gradient at Hf didn't settle.", "At Hf1, Vzz = +2.31 along c and η = 0, so ¹⁷⁷Hf has C_Q = 188 MHz and its highest NQR line at 40.4 MHz.", "The gradient at Hf2 didn't settle, since its Vzz of about −0.81 changes by 0.23 on a coarser mesh of k-points.", "Vzz at other sites: Ni1 −2.99, Ni2 −3.67, Ni3 −3.95, Ni4 −3.86, Ni5 −3.87, Ni6 −3.72, Sn +1.76.", "At another element's site that isn't called unsure, a coarser mesh of k-points may change the gradient by up to a quarter, or by 0.04 × 10²¹ V/m² where it is small."]}, "run_times": {"this_property": ["r²SCAN single point with electric field gradients, 2 runs (20 atoms): 45 s (507 k-points) and 61 s (864 k-points) on 16 vCPUs (Intel Xeon)."]}}